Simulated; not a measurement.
{"formula": "C18H12F4I2N2", "space_group": "P-1", "property": "effective masses", "method": {"name": "r²SCAN+rVV10 without spin–orbit coupling or phonons, as the bare bands' conductivity masses, averaged over each edge's carriers at 300 K", "program": "The DFT code and BoltzTraP2 26.3.1"}, "notes": ["A carrier's mass is the harmonic mean over directions.", "The distance to the next band is the least at one k-point, among the states within 0.1 eV of the edge.", "Spin–orbit coupling on its heavy atoms can change the masses markedly.", "Values are capped at 50 mₑ. A heavier mass is only rough, and the interpolation's noise can make it far too light.", "Coordinates of k are in the reciprocal axes of the conventional cell.", "The remaining notes are on the crystal's structure and ground state.", "In a crystal of molecules, the gap in r²SCAN+rVV10 was typically 35 to 45% narrower than by G₀W₀ in our tests."], "caution": "Some of these results are doubtful; see the notes after them.", "values": {"electron_mass_mₑ": 2.2, "electron_masses_by_direction_mₑ": {"at 18° from [1−10]": 1.2, "at 13° from [11−1]": 3.5, "at 19° from [111]": 3.9}, "electron_density_of_states_mass_mₑ": 2.3, "effective_density_of_conduction_states_at_300_K_per_cm3": 8.8e+19, "conduction_bottom_at": "zone-boundary point k = (0.5, 0.5, 0.5)", "distance_to_the_next_conduction_band_eV": 0.32, "hole_mass_mₑ": 3.8, "hole_masses_by_direction_mₑ": {"at 5° from a": 1.4, "at 3° from b": 16, "normal to the ab plane": "over 50"}, "hole_density_of_states_mass_mₑ": 5.4, "effective_density_of_valence_states_at_300_K_per_cm3": 3.2e+20, "valence_top_at": "zone-boundary point k = (0.5, 0, 0)", "distance_to_the_next_valence_band_eV": 0.36}, "structure": {"cell": {"a": 4.995, "b": 9.393, "c": 10.37, "alpha": 64.88, "beta": 84.18, "gamma": 88.76}, "sites": [["C", "2i", 0.0198, 0.2216, 0.3772], ["C", "2i", 0.0063, 0.4626, 0.1875], ["C", "2i", 0.063, 0.0434, 0.8568], ["C", "2i", 0.1386, 0.8812, 0.0959], ["C", "2i", 0.2053, 0.9222, 0.9514], ["C", "2i", 0.2136, 0.4947, 0.7452], ["C", "2i", 0.2006, 0.7459, 0.5479], ["C", "2i", 0.3218, 0.6006, 0.6093], ["C", "2i", 0.4498, 0.444, 0.4701], ["H", "2i", 0.1211, 0.1102, 0.4227], ["H", "2i", 0.0948, 0.5428, 0.0818], ["H", "2i", 0.301, 0.3804, 0.799], ["H", "2i", 0.2763, 0.8324, 0.4423], ["H", "2i", 0.2952, 0.5027, 0.399], ["H", "2i", 0.3569, 0.3389, 0.5583], ["N", "2i", 0.1223, 0.3233, 0.2473], ["I", "2i", 0.4978, 0.8031, 0.874], ["F", "2i", 0.1128, 0.0873, 0.7153], ["F", "2i", 0.2746, 0.7694, 0.1944]], "relaxed_in": "r²SCAN+rVV10", "starting_structure": "a measured one from the Crystallography Open Database"}, "ground_state": {"method": "r²SCAN+rVV10", "program": "dft", "energy_above_hull_meV_per_atom": 343, "magnetic_order": "none"}, "notes_on_the_results": {"notes": ["Holes, whose edge lies at the zone-boundary point k = (0.5, 0, 0): 1.38 mₑ at 5° from a, 16.4 at 3° from b and 450 normal to the ab plane, with a harmonic mean of 3.81. Their density-of-states mass, with all bands and valleys, is 5.41 mₑ. At the edge's own wavevector, the next band lies 0.65 eV lower. Among the states within 0.1 eV of the edge, that vertical distance falls to about 0.36 eV.", "The remaining notes are on the crystal's structure and ground state.", "Its volume ends 8% smaller than in the measured structure from which it began. The calculation leaves out thermal and zero-point expansion."], "on_the_method": {"known_error": "We have no test on crystals of molecules or on bands as narrow as its holes', whose masses depend strongly on the functional, and whose real carriers often hop as small polarons."}}, "run_times": {"this_property": ["r²SCAN+rVV10 single point with band energies, 5 runs (38 atoms, 24 k-points): from 16 s (bands at 264 k-points) to 49 s (bands at 320 k-points) on 16 vCPUs, summing to 2.6 min.", "BoltzTraP2, band interpolation and Boltzmann transport (38 atoms, 5 bands, 585 irreducible k-points): 6 s on 4 vCPUs (AMD EPYC).", "Together these used 43 vCPU-minutes."]}}